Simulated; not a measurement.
{"formula": "SrLa4Se5", "space_group": "I4/mmm", "property": "Bader charges", "method": {"name": "r²SCAN+rVV10, with Bader's analysis of the density", "program": "our DFT code", "known_error": "In our tests on over 100 crystals, our DFT code's and VASP's mean charges of an element differed by 0.01 e in the median, and by about 0.3 e at most, in perchlorates, where our DFT code's match a calculation with all the electrons."}, "notes": ["Sites are numbered by element in the order of the structure's list, and are given only where an element's atoms differ by 0.05 e or more.", "A Bader charge is not an oxidation state: in a salt it's usually smaller, and in an alloy it also counts how the atoms share the space.", "Our own script averages the atoms' charges, and gives any maximum of the density on a bond between two like atoms of a non-metal or metalloid to those atoms.", "Electrons between the atoms, as in an electride, count as an atom's unless the density has a maximum there."], "structure": {"cell": {"a": 4.311, "c": 30.59}, "sites": [["Sr", "2a", 0, 0, 0], ["La", "4e", 0, 0, 0.2005], ["La", "4e", 0, 0, 0.3983], ["Se", "2b", 0, 0, 0.5], ["Se", "4e", 0, 0, 0.1], ["Se", "4e", 0, 0, 0.2997]], "relaxed_in": "r²SCAN+rVV10", "starting_structure": "a calculated one from the Alexandria database"}, "values": {"mean_charges_e": {"Sr": 1.44, "La": 1.55, "Se": -1.53}, "charges_of_unlike_sites_e": {"Se1": -1.49, "Se2": -1.53, "Se3": -1.55}, "mean_basin_volumes_Å3": {"Sr": 18.7, "La": 23.7, "Se": 34.1}}, "ground_state": {"method": "r²SCAN+rVV10", "program": "our DFT code", "energy_above_hull_meV_per_atom": 15, "magnetic_order": "none"}, "run_times": {"this_property": ["Our DFT code, r²SCAN+rVV10 single point with Bader charges (10 atoms, 324 k-points): 41 s on 4 vCPUs (AMD EPYC)."]}}